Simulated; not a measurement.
{"defect": "a dangling bond on As, backed by two Ga and one As", "passivant": "S in place of the As", "place": "1.2 Å into the GaAs from interface 2, the lower As-terminated (001) face of GaAs under Al₂O₃", "stack": "Al₂O₃ on As-terminated GaAs(001)", "series": ["one dangling bond's passivants (at H108, a dangling bond on As, backed by two Ga and one As) in a stack of Al₂O₃ on As-terminated GaAs(001), by the passivant", "S in place of the As on the dangling bonds in a stack of Al₂O₃ on As-terminated GaAs(001)"], "model": "The clean cell has 242 atoms and is 11.3 × 11.3 Å in the plane. It repeats 19 Å of GaAs and 12 Å of amorphous Al₂O₃, with no vacuum. The cell is a periodic stack of 19 Å of GaAs(001), at its own r²SCAN lattice in the plane, and 12 Å of amorphous Al₂O₃, of about 3.1 g/cm³. The channel's two faces have 12 As–Al and 4 As–H bonds, and 4 As–As between their own atoms. The film has just enough oxygen to close every shell. The learned potentials NEP89 and PET-MAD melted the film and cooled it over about 110 ps, with restraints that kept the faces' chosen bonds, the layers and a small dipole, and kept it from crystallising. It was chosen from several such quenches for a clean gap and a weak field in the channel, in r²SCAN. r²SCAN made and undid 24 defects in it, to let it settle, and relaxed its atoms and its period. A real interface has many local structures, and this is only one model. Its faces' As was allowed to bond to the film's metal but not to O, which sets a large dipole. Eight As atoms there are threefold. In HSE06 the film's bands, and probably its defects' levels with them, lie 1.0 eV lower against the channel than on a cation-terminated (001) face, and the barrier for electrons is 0.4 eV in place of 1.4. Measured barriers are nearer the latter.", "method": "Plane-wave PAW DFT in our DFT code, with waves that fade out about a cutoff of 510 eV and end at 561, the one k-point (¼, ¼, ¼) and 0.01 eV of Gaussian smearing. The meta-GGA r²SCAN and the screened hybrid HSE06 each relaxed all the atoms, at a fixed lattice. The learned potential PET-MAD, which knows no charge, relaxed 12 starts of the bare defect and 17 with the passivant, and proposed their forms. Rough neutral single points, and then the relaxed states' orbitals, suggested which charges could be stable with the Fermi level between about -1.6 and 1.8 eV on HSE06's scale below. No charge past ±4 was tried, nor past ±2 in a cell that differs from the clean one only by an O atom or an added H. r²SCAN relaxed the likeliest forms, and any that were built by rule, with the charge +1, 0 or −1 when bare and +2, +1, 0, −1 or −2 with the passivant. HSE06 relaxed the lowest of them, and further starts. Each charge's lowest state was then solved again with a free spin and a search for lower electronic states. A charge counts only if it stays at the defect, and its periodic images are removed by this study's own solution of Komsa and Pasquarello's model for layered dielectrics. The single points are only of the charges that HSE06 holds. So small a cell can't show a shallow level. A layer's band edges are calculated apart, in the same functional on a k-mesh, and lined up by the potential at its inner atoms. They are the bulk material's, and lack a thin layer's confinement, though a monolayer's are those of the lone sheet. A crystal's have r²SCAN's shift from spin–orbit coupling, which nothing else has, and a glass's lie in the tails of its bands. No energy has vibrations or temperature.", "known_errors": "Against 10 measured activation energies of H₂'s reaction with dangling bonds and of the H's loss, with zero-point terms, HSE06 was 0.35 eV off on average (16% of their size). That missed our marks, but beat predicting no change between like cases. The others' mean misses were: HISS 0.36 eV (17%), r²SCAN 0.39 eV (18%). At the Si and Ge of a channel, its barriers counted from H₂ in the gas were on average 0.33 eV too low (21%), and its energies to free an H atom 0.48 eV too high (18%). Some of the measured barriers count from H₂ dissolved in the oxide, which could move that first error by 0.1 eV (6%) either way. Those are all in Si, SiGe, SiC or SiO₂, and no other material's, passivant's or step's energy was checked. r²SCAN's anharmonic X–H stretches were on average 2.6% from 12 measured ones, some of them on free surfaces. That failed our check, as it did no better between like cases than predicting no change. Against 10 measured levels of dangling bonds at Si and SiC under SiO₂, HSE06 was 0.58 eV off on average (28% of the gap). That failed our check, as it did no better between like cases than predicting no change. On Si its +1/0 levels were on average 0.31 eV too low (28%), and its 0/−1 levels 0.13 eV too high (12%). On SiC those of a C adatom over a second-layer C, which may not be the measured centre, were 2.01 eV too high (62%). Against 46 measured levels of main-group defects in bulk crystals, placed in the middle of such stacks' channels, HSE06 gave a value for 43, and was 0.13 eV off on average (7% of the gap). That missed our marks, but beat predicting no change between like cases. Against 24 measured levels of transition metals placed likewise, HSE06 was 0.18 eV off on average (13% of the gap). That passed our check. Against 9 measured levels in insulators, which are less surely assigned, HSE06 gave a value for 7, and was 0.54 eV off on average (8% of the insulator's calculated gap), mostly too low. That missed our marks, but beat predicting no change between like cases. Against 36 measured valence offsets at insulators, HSE06 was 0.73 eV off on average (36% of their size), mostly too low. That missed our marks, but beat predicting no change between like cases. HSE06's isotropic hyperfine couplings were a median of 22% from 9 measured ones. That missed our marks, but beat predicting no change between like cases. This stack's HSE06 barrier for holes from GaAs into amorphous Al₂O₃, as a mean over its interfaces, is 1.01 eV (36%) over the median of 3 laboratories' measurements, which span 0.7 eV. This stack's HSE06 barrier for electrons from the valence edge of GaAs into amorphous Al₂O₃, as a mean over its interfaces, is 1.87 eV (54%) under the median of 2 laboratories' measurements. A 4×4 k-mesh moved r²SCAN's formation energies of seven defects by up to 0.03 eV (about 1%) in a stack on Si that is 12 Å wide, and a Si vacancy's by 0.18 eV (about 5%) in one of 11 Å. The search for forms had one round unless the method says two, and it can miss a lower one, above all in a glass. After one round, a harder search put some charge over 0.1 eV lower in r²SCAN in 18 of 70 random defects, by 0.55 eV on average (19% of those formation energies) and up to 1.3. After two, a third round did so in 8 of 50 others, by 0.47 eV on average (23% of those formation energies) and up to 1.0. A state with fewer than two unpaired electrons had our DFT code's light search for lower electronic states, and its standard one lowered none of 180 such states. In 139 defects, VASP's r²SCAN levels on the same structures differed by 0.02 eV on average (0.8% of the first layer's HSE06 gap). In 73 cases drawn at random, a wider search from another seed found a passivated form over 0.1 eV lower in r²SCAN for 21, by up to 3.44 eV (74% of its binding energy). In 69 cases, VASP's r²SCAN binding energy on the same structures differed by 0.03 eV on average (0.5%).", "notes": ["Bare: None of the other charges that were tried gave HSE06 a deep level in that range. This cell can't show a shallow level."], "conventions": "Edges, levels and orbitals count from each functional's own valence edge of GaAs, where that layer comes nearest to the bare defect. A built-in field makes that edge vary with depth, which moves any energy that changes the charge. A binding energy is what it takes to remove the passivant, and a reaction energy is negative where passivation gives energy off. A solid element has its r²SCAN structure, with rVV10 for As, a dense k-mesh, and no spin unless it's Cr, Mn, Fe, Co or Ni. An energy at an edge or at mid-gap has the Fermi level there in GaAs, and each defect in its lowest held charge. Atoms keep their numbers in the clean stack, added ones follow those, and z runs across the layers. Each near atom is at its periodic image nearest the defect, so a bond may cross the cell's edge. An IAO charge is an atom's charge in our DFT code's intrinsic atomic orbitals.", "band_edges_eV": {"HSE06": {"GaAs": {"valence": 0.0, "conduction": 1.25}, "amorphous Al₂O₃": {"valence": -3.65, "conduction": 1.79}}, "HISS": {"GaAs": {"valence": 0.0, "conduction": 1.62}, "amorphous Al₂O₃": {"valence": -4.22, "conduction": 2.28}}, "TASK": {"GaAs": {"valence": 0.0, "conduction": 1.56}, "amorphous Al₂O₃": {"valence": -3.36, "conduction": 2.75}}, "r²SCAN": {"GaAs": {"valence": 0.0, "conduction": 0.85}, "amorphous Al₂O₃": {"valence": -3.06, "conduction": 1.32}}, "G₀W₀ from HSE06, in the bulk crystal, on HSE06's scale, with no like correction to the defect's levels": {"known_error": "G₀W₀'s edges aren't shown to be better than the hybrids'. It has no vertex terms or vibrations, its gap of Si is 1.41 eV, or 26% over the 1.12 measured at room temperature, and a start from r²SCAN made seven crystals' gaps 6 to 15% narrower.", "GaAs": {"valence": -0.58, "conduction": 0.91}}}, "reaction_energy_at_mid-gap_eV": {"exchanging atoms with orthorhombic S₈ and grey As": {"HSE06": -0.21, "HISS": -0.17, "r²SCAN": -0.21}}, "effect on the gap of GaAs": {"bare, it has the charge −1 across the gap, as a fixed charge or an ionised acceptor; with the passivant, it has a deep level in the gap": ["HSE06", "HISS", "TASK", "r²SCAN"]}, "lowest_held_charges_as_the_Fermi_level_rises_through_that_gap": {"bare": {"HSE06": ["−1"], "HISS": ["−1"], "TASK": ["−1"], "r²SCAN": ["−1"]}, "passivated": {"HSE06": ["0", "−1", "−2"], "HISS": ["0", "−1", "−2"], "TASK": ["0", "−1", "−2"], "r²SCAN": ["0", "−1", "−2"]}}, "charge_transition_levels_eV": {"bare": "No deep level was found.", "passivated": {"0/−1": {"HSE06": 0.92, "HISS": 1.02, "TASK": 0.6, "r²SCAN": 0.56}, "−1/−2": {"HSE06": 0.95, "HISS": 1.16, "TASK": 1.01, "r²SCAN": 0.72}}}, "agreement_of_the_functionals": {"all_give_the_reaction_with_the_elements_one_sign": true}, "bare_at_mid-gap_in_HSE06": [{"charge": "−1", "net_spin_moment_mu_B": 0, "atoms": [{"atom": "As5", "bonds_angstrom": {"Ga14": 2.481, "As4": 2.483, "Ga13": 2.541}, "bond_angles_degrees": [98.6, 102.3, 107.4], "iao_charge": -0.1, "iao_charge_in_the_clean_stack": 0.18}], "largest_move_of_a_host_atom_angstrom": {"within 5 Å": 0.51, "beyond": 0.1}, "included_correction_for_periodic_images_eV": 0.05}], "passivated_in_HSE06": [{"charge": "0", "net_spin_moment_mu_B": 0, "atoms": [{"atom": "S243", "bonds_angstrom": {"As4": 2.313, "Ga14": 2.473, "Ga13": 2.574}, "bond_angles_degrees": [104.5, 107.9, 112.4], "iao_charge": -0.18}], "new_bonds_angstrom": {"As4–S243": 2.31, "Ga13–S243": 2.57, "Ga14–S243": 2.47}, "largest_move_of_a_host_atom_angstrom": {"within 5 Å": 0.16, "beyond": 0.05}, "included_correction_for_periodic_images_eV": 0.0, "near_atoms_angstrom": {"S243": [0.0, 0.0, 0.0], "As4": [-1.65, -1.62, 0.06], "Ga14": [1.91, -0.81, 1.35], "Ga13": [-1.11, 2.09, 1.02], "O235": [-1.34, -0.35, -3.05], "Al179": [0.46, 0.03, -3.37], "Al224": [-1.7, -1.91, -2.33], "O198": [0.62, -1.93, -2.84], "O130": [-0.24, 1.81, -3.05], "Al211": [2.3, -1.73, -2.09], "As18": [-2.41, 0.68, 2.58], "As23": [0.57, -2.25, 2.75], "O240": [2.32, -0.11, -2.92], "Ga15": [-0.65, -3.64, 1.19], "Ga10": [-3.8, -0.77, 1.2], "Al209": [-2.03, 1.28, -3.3], "As8": [3.74, -1.76, -0.11]}}, {"charge": "−1", "net_spin_moment_mu_B": 1, "atoms": [{"atom": "S243", "bonds_angstrom": {"Ga14": 2.307, "Ga13": 2.382}, "bond_angles_degrees": [111.8], "iao_charge": -0.34}, {"atom": "As4", "bonds_angstrom": {"Al224": 2.376, "Ga15": 2.423, "Ga10": 2.434}, "bond_angles_degrees": [114.9, 121.2, 121.5], "iao_charge": -0.14, "iao_charge_in_the_clean_stack": -0.13}], "new_bonds_angstrom": {"Ga13–S243": 2.38, "Ga14–S243": 2.31}, "largest_move_of_a_host_atom_angstrom": {"within 5 Å": 0.45, "beyond": 0.15}, "hirshfeld_spins": {"As4": 0.59, "S243": 0.14}, "hyperfine_couplings_MHz": [{"atom": "As4", "isotope": "As-75", "isotropic": 270.1, "principal_values": [58.2, 60.4, 691.6]}, {"atom": "As20", "isotope": "As-75", "isotropic": 53.9, "principal_values": [47.5, 48.3, 65.9]}, {"atom": "S243", "isotope": "S-33", "isotropic": 31.7, "principal_values": [16.4, 16.5, 62.1]}, {"atom": "Ga15", "isotope": "Ga-69", "isotropic": -44.0, "principal_values": [-47.9, -42.3, -41.8]}], "localised_orbitals": [{"eV": 1.34, "spin": "down", "filling": 0.0, "share_on_the_near_atoms": 0.67, "largest_shares": {"As4": 0.47, "S243": 0.11}}], "included_correction_for_periodic_images_eV": 0.05}, {"charge": "−2", "net_spin_moment_mu_B": 0, "atoms": [{"atom": "S243", "bonds_angstrom": {"Ga14": 2.298, "Ga13": 2.359}, "bond_angles_degrees": [109.6], "iao_charge": -0.34}, {"atom": "O172", "bonds_angstrom": {"Al128": 1.695, "Al191": 1.754}, "bond_angles_degrees": [164.2], "iao_charge": -0.95, "iao_charge_in_the_clean_stack": -0.91}, {"atom": "Al190", "bonds_angstrom": {"O199": 1.718, "O201": 1.758, "O156": 1.796, "O131": 1.826}, "bond_angles_degrees": [102.1, 102.5, 105.0, 105.8, 118.7, 120.2], "iao_charge": 1.38, "iao_charge_in_the_clean_stack": 1.35}], "new_bonds_angstrom": {"Ga13–S243": 2.36, "Ga14–S243": 2.3}, "broken_bonds_angstrom": {"O172–Al190": 2.77}, "largest_move_of_a_host_atom_angstrom": {"within 5 Å": 0.47, "beyond": 0.37}, "localised_orbitals": [{"eV": 0.68, "spin": "both", "filling": 1.0, "share_on_the_near_atoms": 0.61, "largest_shares": {"As4": 0.21, "As6": 0.2, "S243": 0.15, "H107": 0.04}}], "included_correction_for_periodic_images_eV": 0.19}], "higher_forms_with_the_passivant": {"charge −1": {"HSE06": [{"eV_higher": 0.14, "net_spin_moment_mu_B": 1, "new_bonds_angstrom": {"Ga14–S243": 2.27, "O198–Al224": 2.11, "Al211–S243": 2.35}}], "r²SCAN": [{"eV_higher": 0.15, "net_spin_moment_mu_B": 1, "new_bonds_angstrom": {"Ga14–S243": 2.28, "O198–Al224": 2.1, "Al211–S243": 2.36}}]}}, "charges_tried_and_not_held_with_the_passivant": {"r²SCAN": {"+2": "a hole lay in the stack's own filled states, wholly or in part", "+1": "the charge or a change of bonds went elsewhere in the stack"}}, "run_times": ["r²SCAN relaxation in our DFT code, 6 runs (241 to 242 atoms): 146 to 1,630 s each on 16 vCPUs (AMD EPYC, Intel Xeon, Intel Xeon Platinum 8488C).", "search of the defect's forms with the learned potential PET-MAD, 2 runs (241 atoms): 129 to 168 s each on 16 vCPUs (Intel Xeon).", "r²SCAN single point with a search for lower states in our DFT code, 2 runs (241 to 242 atoms): 100 to 229 s each on 32 vCPUs (AMD EPYC, AMD EPYC 9755).", "r²SCAN rough single points on the proposed forms in our DFT code, 3 runs (241 atoms): 106 to 289 s each on 16 vCPUs (AMD EPYC, Intel Xeon).", "r²SCAN relaxation in our DFT code, 14 runs (241 to 242 atoms): 13 to 30 s each on one H100.", "HSE06 relaxation in our DFT code (242 atoms): 32 s on one H200.", "HSE06 single point with a search for lower states in our DFT code (242 atoms): 48 s on one H200.", "HSE06 relaxation in our DFT code, 2 runs (241 atoms): 460 to 2,180 s each on 32 vCPUs (AMD EPYC 9755, Intel Xeon).", "HSE06 relaxation in our DFT code, 5 runs (241 atoms): 19 to 36 s each on one H100.", "HSE06 single point with a search for lower states in our DFT code (241 atoms): 1,109 s on 32 vCPUs (Intel Xeon).", "HISS single point with a search for lower states in our DFT code, 4 runs (241 atoms): 62 to 64 s each on one H100.", "HISS single point with a search for lower states in our DFT code (242 atoms): 74 s on one H200.", "TASK single point with a search for lower states in our DFT code, 4 runs (241 atoms): 14 to 17 s each on one H100.", "TASK single point with a search for lower states in our DFT code (242 atoms): 99 s on 32 vCPUs (AMD EPYC).", "r²SCAN single point with a search for lower states in our DFT code, 3 runs (241 atoms): 14 to 18 s each on one H100.", "HSE06 single point with a search for lower states in our DFT code, 3 runs (241 atoms): 47 to 53 s each on one H100."]}